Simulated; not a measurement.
{"formula": "Ca2AuZn7", "space_group": "P-4m2", "property": "vacancy", "of": {"defect": "Ca vacancy", "charge": 0}, "method": {"name": "r²SCAN supercell, relaxed in a fixed cell", "program": "dft", "known_error": "In 25 pure metals the vacancy's energy was 0.3 eV from the measured one on average and up to 1.1 eV off; no alloy or metallic compound was checked, and of magnetic compounds only two oxides, whose O vacancies were 0.3 and 0.9 eV too high."}, "notes": ["It is in a supercell of 50 atoms that repeats every 9.3 Å.", "Its cell was run without spin, so no moment was looked for.", "In the compound the chemical potential of Ca is at most its element's, and wherever it is lower, the vacancy costs less by as much.", "The values leave out spin–orbit coupling."], "structure": {"cell": {"a": 4.146, "c": 10.918}, "sites": [["Ca", "2g", 0, 0.5, 0.2538], ["Au", "1a", 0, 0, 0], ["Zn", "1b", 0.5, 0.5, 0], ["Zn", "1c", 0.5, 0.5, 0.5], ["Zn", "1d", 0, 0, 0.5], ["Zn", "2g", 0, 0.5, 0.6328], ["Zn", "2g", 0, 0.5, 0.8583]], "relaxed_in": "r²SCAN", "starting_structure": "a calculated one from the Alexandria database"}, "values": {"formation_energy_with_its_atom_put_in_its_element_eV": 3.04, "the_same_with_no_atom_moved_eV": 3.17, "element_as": "fcc Ca (space group Fm-3m)", "change_of_net_moment_muB": null}, "ground_state": {"method": "r²SCAN", "program": "dft", "energy_above_hull_meV_per_atom": 60, "magnetic_order": "none"}, "notes_on_the_results": {"notes": ["Relaxing moves the nearest atoms: 14 Zn by between 0.14 Å inwards and 0.04 Å outwards; 2 Au by 0.05 Å outwards.", "The vacancy is set against the supercell relaxed without it, which lies 0.03 eV above the undistorted crystal. A learned potential (PET-OMat) gave DFT its first guess. It also pushed the atoms around this vacancy to look for other minima, and the lowest that it reached in that way led DFT to the same energy as another starting structure."]}, "run_times": {"this_property": ["The learned potential PET-OMat, relaxations of a supercell with a vacancy (49 atoms, 1 defect position): 51 s on 16 vCPUs (AMD EPYC).", "r²SCAN relaxation in a fixed cell, 3 runs (18 k-points): from 42 s (50 atoms, 4 steps) to 3.2 min (49 atoms, 9 steps) on 16 vCPUs (Intel Xeon), summing to 5.0 min.", "r²SCAN single point, 4 runs: from 45 s (49 atoms, 18 k-points) to 8.7 min (49 atoms, 196 k-points) on 16 vCPUs (Intel Xeon), summing to 19 min.", "r²SCAN single point (10 atoms, 90 k-points): 35 s on 4 vCPUs (Intel Xeon).", "Together these used 6.6 vCPU-hours.", "Its runs, timed or not, include those on the perfect crystal, but not any shared ones behind its element's energy."]}}